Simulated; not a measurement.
{"material": "amorphous SiO₂/largely crystalline HfO₂ with an oxide layer of Ra", "family": "dipole layers between amorphous silica and largely crystalline hafnia", "design": {"dopant": "Ra", "codopant": null, "share": 50}, "added_cations_1e14_per_cm2": {"Ra": 7.26}, "method": "Learned potentials made this structure. NEP89 quenched the two films, and PET-MAD relaxed them, and then, with every mass set to 25 u, melted the middle of the stack at 5000 K, held it at 3200 K for 4.5 ps, cooled it to 1400 K in 9 ps and then to 100 K, and relaxed it. r²SCAN at 500 eV (PAW, Γ point, dipole correction) then relaxed it for up to 12 steps, towards 0.12 eV/Å. Atoms tagged 0 stayed where the potentials put them, and those tagged 2 moved as one body. The undoped stacks' and crystalline oxides' values were calculated beforehand in the DFT code, with the same PAW files. A threshold shift is the vacuum step of a blank, which is the same stack with a layer of HfO₂, less this stack's.", "check_against_measurements": "This method missed its check: for six elements, differences between mean shifts were 0.32 V off, where 0.25 was allowed and predicting no change gives 0.44. That supports a large change's direction, and not its size. The other quantities are unchecked. No measured shift was compared for Ra.", "limits": "There is no silicon channel, gate metal or fixed charge, and the layer was put at the interface by hand. The potentials have no explicit long-range electrostatics. PET-MAD's energies favour large dipoles more than r²SCAN's do, so it probably exaggerates differences between layers. The slab's free faces can set its gap. The melt's height is fixed by an assumed volume for each oxide, which the added thickness mostly repeats.", "note": "This is one small glass. Its step scatters from glass to glass by 0.6 to 1.2 V, depending on the layer, so only the mean of many is a prediction. A state's shares are as the DFT code divides it among the atoms, and another division would give other shares.", "zero_of_the_shifts": "The blank only adds HfO₂ to HfO₂, which should shift nothing, yet its vacuum step lies 0.26 ± 0.05 V from that of the stack with no layer, for an unknown cause. So the zero of these shifts is unsure by about that much, and those from the blank were mostly more negative than the measured ones.", "threshold_shift_of_all_cells_V": {"mean": -1.057, "standard_error": 0.083, "cells": 127, "mean_from_the_stack_with_no_layer": -0.793}, "r2SCAN": {"vacuum_step_hafnia_less_silica_eV": -0.813, "slab_gap_eV": 3.583, "highest_filled_state_shares": {"O": 0.93, "Si": 0.02, "Hf": 0.02, "Ra": 0.03}, "lowest_empty_state_shares": {"O": 0.39, "Si": 0.0, "Hf": 0.61, "Ra": 0.0}, "threshold_shift_V": -0.688, "largest_force_left_eV_per_angstrom": 0.1, "dopants": {"Ra": {"effective_coordination_number": 5.8, "oxygen_bond_angstrom": 2.759, "share_of_its_oxygens_on_Si": 0.29, "share_of_its_oxygens_on_Hf": 0.82}}, "Si_O_Si_bridges": 44, "oxygens_on_one_Si": 8, "O_O_bonds": 0}, "structure_from_the_learned_potentials": {"cell_angstrom": [10.5, 10.5, 30.0], "elements": "O Si O O O O Si O O O Si O O O Si O O Si O Si O Si O O O Si O Si Si O Si Si O O O O Si O O O O O Si O O O O O Si Si Si Si O O O O O O O O Si O O Si Si Si O O Si O Si O O Hf O Hf Hf Hf Hf O Hf O Hf Hf O O Hf O Hf O Hf O Hf O O Hf O O O Hf O Hf O O O O O O O O O O Hf O O O O O O O O O O O Hf Hf Hf O Hf O O Hf O O O O Hf O Hf O Hf O O O O Ra O O Ra O O Ra Ra Ra Ra O Ra O Ra O", "tags": "0101000010011010010001010111010000100011110111101101010110111110100100111122112212211212121122221111122122211221212221111222122111121211122221211111111111111111", "positions_angstrom": [[2.121, 7.28, 5.15], [7.126, 1.102, 10.634], [10.264, 1.556, 7.885], [6.227, 6.708, 16.976], [2.691, 8.242, 7.639], [8.355, 8.876, 6.704], [4.831, 10.38, 6.034], [0.05, 10.174, 5.924], [3.688, 3.064, 11.007], [6.27, 8.581, 8.272], [0.687, 0.964, 6.661], [0.632, 3.675, 12.402], [1.376, 2.516, 9.842], [10.127, 7.461, 5.521], [1.093, 2.381, 13.306], [0.096, 8.623, 7.937], [5.405, 4.219, 6.3], [6.102, 5.7, 9.905], [1.073, 3.748, 7.49], [0.381, 2.865, 8.644], [3.674, 9.359, 5.455], [8.34, 3.795, 10.024], [3.021, 3.514, 5.627], [8.556, 0.478, 11.132], [0.8, 4.905, 5.166], [8.902, 8.684, 14.36], [8.666, 9.734, 15.589], [1.47, 7.565, 14.112], [0.868, 6.426, 5.734], [5.635, 4.694, 11.104], [1.425, 3.586, 5.914], [3.498, 0.993, 8.256], [4.831, 1.484, 5.56], [4.603, 10.494, 7.626], [6.03, 1.87, 11.581], [6.742, 6.724, 6.543], [9.913, 8.779, 6.475], [4.023, 2.496, 7.858], [3.284, 0.786, 9.862], [8.622, 3.948, 11.612], [10.487, 1.559, 14.063], [7.594, 5.168, 9.568], [6.857, 8.356, 6.786], [1.791, 7.414, 12.477], [10.449, 8.847, 11.342], [9.713, 3.78, 9.23], [5.966, 7.273, 10.449], [1.055, 6.288, 7.352], [0.683, 7.371, 11.276], [6.65, 8.653, 9.809], [1.317, 7.613, 8.242], [8.939, 9.402, 11.415], [0.813, 2.128, 5.512], [10.233, 6.086, 11.568], [2.126, 0.716, 7.404], [5.05, 3.4, 13.268], [1.567, 6.272, 15.007], [6.137, 9.443, 5.79], [7.54, 2.381, 9.695], [1.419, 7.301, 9.833], [2.545, 1.957, 10.761], [3.632, 0.693, 14.975], [9.357, 4.988, 13.894], [5.452, 5.758, 6.913], [5.131, 3.255, 11.674], [3.242, 7.932, 6.122], [4.287, 6.706, 6.306], [6.249, 10.2, 10.292], [4.372, 2.923, 6.315], [5.309, 5.519, 8.52], [9.863, 4.704, 12.426], [8.19, 8.532, 10.26], [2.474, 5.305, 18.659], [7.278, 8.384, 16.626], [2.555, 3.476, 22.829], [4.306, 4.89, 23.315], [4.802, 10.479, 16.472], [9.694, 3.834, 20.59], [4.305, 10.137, 23.328], [6.06, 6.002, 23.034], [5.963, 10.257, 19.91], [9.554, 3.472, 22.833], [0.805, 4.888, 23.315], [2.644, 9.603, 19.7], [4.384, 5.79, 21.177], [2.555, 0.75, 23.032], [0.42, 1.223, 19.278], [4.304, 8.763, 24.8], [2.703, 1.837, 21.216], [7.801, 3.515, 24.788], [4.082, 2.77, 14.856], [7.811, 4.401, 21.252], [9.556, 2.221, 24.417], [2.555, 8.724, 22.845], [4.302, 3.518, 24.786], [0.806, 10.136, 23.328], [1.019, 2.744, 20.588], [3.527, 9.736, 17.797], [7.179, 6.824, 20.041], [7.588, 5.678, 18.232], [5.44, 1.901, 16.296], [7.807, 4.888, 23.318], [0.805, 6.322, 24.846], [6.443, 9.919, 17.88], [4.306, 1.079, 24.845], [6.052, 3.478, 22.831], [6.053, 8.725, 22.845], [0.727, 5.201, 21.222], [7.981, 4.459, 16.668], [0.806, 1.078, 24.847], [0.808, 3.516, 24.786], [8.612, 7.469, 17.762], [2.556, 7.469, 24.424], [7.446, 9.774, 21.016], [7.811, 6.322, 24.848], [9.555, 0.745, 23.037], [6.058, 0.75, 23.034], [1.216, 0.001, 21.112], [10.481, 8.304, 14.231], [4.169, 3.118, 20.8], [9.142, 2.067, 19.783], [9.557, 6.0, 23.03], [9.554, 8.721, 22.843], [4.305, 6.323, 24.844], [5.736, 7.288, 21.142], [7.804, 10.135, 23.33], [6.056, 2.226, 24.415], [9.368, 4.976, 19.019], [2.437, 5.911, 20.47], [6.26, 1.691, 19.594], [0.777, 9.816, 18.646], [2.556, 2.226, 24.414], [4.137, 0.149, 21.094], [2.554, 6.002, 23.03], [2.572, 1.216, 19.286], [4.177, 4.411, 15.852], [6.161, 3.354, 20.625], [7.806, 1.077, 24.85], [9.557, 7.468, 24.424], [0.806, 8.763, 24.8], [6.057, 7.471, 24.426], [4.756, 8.508, 19.962], [7.801, 8.762, 24.802], [1.991, 7.741, 20.055], [7.961, 7.48, 14.859], [9.661, 8.079, 20.15], [6.122, 4.405, 18.979], [2.154, 2.965, 14.415], [0.167, 4.535, 16.207], [2.015, 1.442, 12.206], [5.587, 9.062, 15.398], [7.99, 1.912, 17.238], [3.585, 6.94, 16.777], [0.986, 10.494, 15.916], [3.801, 3.203, 18.134], [2.58, 8.616, 14.631], [6.825, 5.234, 14.519], [0.33, 2.022, 17.495], [4.25, 9.539, 12.954], [8.337, 9.142, 12.896]]}, "structure_after_r2SCAN": {"cell_angstrom": [10.5, 10.5, 30.0], "elements": "O Si O O O O Si O O O Si O O O Si O O Si O Si O Si O O O Si O Si Si O Si Si O O O O Si O O O O O Si O O O O O Si Si Si Si O O O O O O O O Si O O Si Si Si O O Si O Si O O Hf O Hf Hf Hf Hf O Hf O Hf Hf O O Hf O Hf O Hf O Hf O O Hf O O O Hf O Hf O O O O O O O O O O Hf O O O O O O O O O O O Hf Hf Hf O Hf O O Hf O O O O Hf O Hf O Hf O O O O Ra O O Ra O O Ra Ra Ra Ra O Ra O Ra O", "tags": "0101000010011010010001010111010000100011110111101101010110111110100100111122112212211212121122221111122122211221212221111222122111121211122221211111111111111111", "positions_angstrom": [[2.121, 7.28, 5.15], [7.102, 1.152, 10.628], [10.264, 1.556, 7.885], [6.245, 6.99, 17.098], [2.691, 8.242, 7.639], [8.355, 8.876, 6.704], [4.831, 10.38, 6.034], [0.05, 10.174, 5.924], [3.746, 3.121, 10.971], [6.27, 8.581, 8.272], [0.687, 0.964, 6.661], [0.615, 3.728, 12.304], [1.42, 2.546, 9.804], [10.127, 7.461, 5.521], [1.103, 2.483, 13.266], [0.096, 8.623, 7.937], [5.405, 4.219, 6.3], [6.127, 5.728, 9.899], [1.073, 3.748, 7.49], [0.381, 2.865, 8.644], [3.674, 9.359, 5.455], [8.331, 3.837, 10.014], [3.021, 3.514, 5.627], [8.543, 0.54, 11.089], [0.8, 4.905, 5.166], [8.876, 8.862, 14.396], [8.65, 9.967, 15.575], [1.439, 7.756, 14.118], [0.868, 6.426, 5.734], [5.697, 4.72, 11.1], [1.425, 3.586, 5.914], [3.498, 0.993, 8.256], [4.831, 1.484, 5.56], [4.603, 10.494, 7.626], [6.029, 1.902, 11.612], [6.742, 6.724, 6.543], [9.913, 8.779, 6.475], [4.023, 2.496, 7.858], [3.297, 0.816, 9.859], [8.607, 4.014, 11.591], [10.522, 1.601, 13.967], [7.614, 5.215, 9.51], [6.857, 8.356, 6.786], [1.757, 7.55, 12.483], [10.434, 8.918, 11.282], [9.703, 3.769, 9.211], [5.976, 7.294, 10.439], [1.055, 6.288, 7.352], [0.664, 7.436, 11.286], [6.637, 8.691, 9.819], [1.317, 7.613, 8.242], [8.929, 9.47, 11.412], [0.813, 2.128, 5.512], [10.212, 6.154, 11.567], [2.126, 0.716, 7.404], [5.077, 3.489, 13.296], [1.577, 6.467, 15.01], [6.137, 9.443, 5.79], [7.488, 2.442, 9.681], [1.404, 7.318, 9.829], [2.59, 2.022, 10.746], [3.563, 0.928, 15.116], [9.363, 5.018, 13.893], [5.452, 5.758, 6.913], [5.161, 3.312, 11.711], [3.242, 7.932, 6.122], [4.287, 6.706, 6.306], [6.228, 10.246, 10.272], [4.372, 2.923, 6.315], [5.309, 5.519, 8.52], [9.852, 4.757, 12.418], [8.173, 8.587, 10.262], [2.581, 5.677, 18.812], [7.262, 8.67, 16.696], [2.636, 3.854, 22.99], [4.386, 5.269, 23.476], [4.774, 10.757, 16.599], [9.769, 4.209, 20.724], [4.386, 10.516, 23.489], [6.14, 6.381, 23.195], [6.024, 10.579, 20.027], [9.635, 3.851, 22.994], [0.886, 5.266, 23.476], [2.684, 9.931, 19.825], [4.457, 6.151, 21.358], [2.636, 1.129, 23.193], [0.501, 1.584, 19.39], [4.385, 9.142, 24.961], [2.771, 2.191, 21.339], [7.882, 3.893, 24.948], [4.034, 2.98, 14.9], [7.895, 4.732, 21.437], [9.637, 2.6, 24.578], [2.635, 9.102, 23.006], [4.382, 3.897, 24.946], [0.887, 10.514, 23.489], [1.1, 3.115, 20.717], [3.498, 9.981, 17.907], [7.233, 7.143, 20.229], [7.653, 6.025, 18.343], [5.424, 2.171, 16.348], [7.888, 5.266, 23.479], [0.885, 6.7, 25.006], [6.456, 10.251, 17.98], [4.386, 1.458, 25.006], [6.133, 3.856, 22.992], [6.133, 9.104, 23.006], [0.81, 5.57, 21.387], [8.068, 4.773, 16.847], [0.886, 1.456, 25.007], [0.889, 3.895, 24.946], [8.585, 7.861, 17.905], [2.636, 7.847, 24.585], [7.489, 10.116, 21.152], [7.891, 6.7, 25.009], [9.636, 1.123, 23.198], [6.138, 1.129, 23.195], [1.311, 0.386, 21.294], [10.445, 8.469, 14.238], [4.256, 3.472, 20.967], [9.214, 2.463, 19.907], [9.637, 6.379, 23.191], [9.634, 9.1, 23.004], [4.386, 6.702, 25.005], [5.804, 7.657, 21.296], [7.884, 10.514, 23.491], [6.136, 2.604, 24.576], [9.446, 5.4, 19.211], [2.523, 6.257, 20.61], [6.314, 2.017, 19.755], [0.81, 10.16, 18.846], [2.637, 2.605, 24.575], [4.221, 0.496, 21.257], [2.635, 6.381, 23.19], [2.653, 1.569, 19.415], [4.123, 4.636, 15.843], [6.241, 3.691, 20.781], [7.886, 1.455, 25.011], [9.638, 7.847, 24.585], [0.886, 9.142, 24.961], [6.138, 7.85, 24.587], [4.812, 8.848, 20.109], [7.881, 9.141, 24.962], [2.058, 8.081, 20.238], [7.92, 7.688, 14.94], [9.757, 8.327, 20.31], [6.238, 4.724, 19.148], [2.123, 3.153, 14.35], [0.221, 4.716, 16.258], [2.079, 1.535, 12.194], [5.526, 9.34, 15.519], [7.976, 2.206, 17.433], [3.576, 7.201, 16.772], [0.934, 10.667, 16.0], [3.951, 3.579, 18.248], [2.522, 8.832, 14.624], [6.85, 5.375, 14.674], [0.36, 2.275, 17.587], [4.187, 9.848, 13.079], [8.329, 9.236, 12.89]]}, "run_times": ["melt and quench of 2 cells with the learned potential PET-MAD, 64 runs (160 atoms): 1,939 to 7,159 s each on 4 vCPUs (AMD EPYC, Intel Xeon).", "r²SCAN relaxation, 127 runs (160 atoms): 325 to 2,593 s each on 16 vCPUs (AMD EPYC, Intel Xeon).", "HSE06 single point, 4 runs (160 atoms): 514 to 801 s each on 16 vCPUs (AMD EPYC, Intel Xeon)."]}